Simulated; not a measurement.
{"material": "Fm-3m HfN(100) on P6/mmm BaAg₅(10-10)", "family": "joints between two conductors", "design": {"substrate": "BaAg5", "film": "HfN", "fit": 1}, "method": "One abrupt interface between two stoichiometric slabs in vacuum, at 0 K, with the film strained to the substrate. Indices are on the axes of each space group's standard setting. Each crystal was relaxed beforehand in r²SCAN+rVV10 in VASP. The learned potential PET-MAD ranked its faces and endings, and with D3 chose the arrangement, and but for magnetic metals and some other magnets set the film's thinning and inner displacements and each slab's far face, which DFT holds as they are. r²SCAN+rVV10 in our DFT code (PAW, 480 eV, dipole correction) relaxed up to 6 Å on each side of the interface, and the same atoms of each slab alone, for up to three pairs of endings. The values are those of the pair with the highest work of separation less the cost of its two cuts, which is the potential's less what the bare slabs gain in DFT.", "check_against_measurements": {"summary": "The works were compared with published values for 30 pairs. The 6 pairs of solid elements, whose values rest on estimated surface energies, were 0.27 J/m² off (root mean square), but the 24 of a metal on a carbide, nitride or boride, mostly measured as liquid drops and then raised by 28% (the median by which the solid metals' calculated surface energies exceed their liquids' measured surface tensions), were 1.3 J/m² too high on average, and their differences hardly beat predicting none (1.15 against 1.26 J/m²). The work functions of 41 faces, nearly all of elements, were 0.31 eV off, and 0.11 eV too low on average. Works between other compounds, and the distance, are unchecked. About a fifth of the library was added after this comparison: most of its magnets, ordered alloys and semimetals, every crystal of over 24 atoms, and those with Pr, Nd or a noble gas.", "properties": {"work of separation": {"bar": "missed, with an error in a change of 1.18 J/m², against a bar of 0.45 and 1.44 for predicting no change", "least_change_taken_as_resolved": "1.45 J/m²"}, "contact potential": {"bar": "missed, with an error in a change of 0.41 eV, against a bar of 0.30 and 0.82 for predicting no change", "least_change_taken_as_resolved": "0.45 eV"}}}, "warnings": ["Nothing tests how far the two crystals would react in time, or whether this interface could be grown. Other faces, endings or oxygen contents can give very different values."], "substrate": {"formula": "BaAg5", "space_group": "P6/mmm", "lattice_lengths_A": [5.825, 5.825, 4.541], "face": "(10-10)", "cells_in_the_ending": 1, "outer_planes_before_relaxing": "Ag, Ag₂ at 0.8 Å, Ag at 1.7 Å", "on_the_relaxed_bare_face": "each element's outermost atom lies at a depth of 0.0 Å for Ag and 3.2 Å for Ba", "bare_work_function_eV": 4.16}, "film": {"formula": "HfN", "space_group": "Fm-3m", "lattice_lengths_A": [4.514, 4.514, 4.514], "face": "(100)", "cells_in_the_ending": 1, "outer_planes_before_relaxing": "HfN, HfN at 2.3 Å", "on_the_relaxed_bare_face": "each element's outermost atom lies at a depth of 0.0 Å for N and 0.2 Å for Hf", "note": "The lattice lengths are the unstrained crystal's, and the bare levels the strained film's.", "bare_work_function_eV": 2.19}, "fit": "8 cells of HfN(100) on 3 of BaAg₅(10-10), with [001] along [0001], in 79.3 Å² and 150 atoms; the film is strained by +0.6% and −3.2% in the plane and +0.7% along its normal", "values": {"work_of_separation_J_per_m2": 1.72, "shortest_distance_across_A": 2.43, "contact_potential_eV": -1.97}, "standard_errors": {}, "definitions": {"work_of_separation_J_per_m2": "The energy to part the interface into two relaxed slabs, with the film still strained.", "shortest_distance_across_A": "The shortest distance between an atom of the substrate and one of the film.", "contact_potential_eV": "The film's work function less the substrate's, on the bare faces that join."}, "search": ["the learned potential PET-MAD, with D3's dispersion, relaxed 32 placings of 2 pairs of endings, and has a work of separation of 1.61 J/m² for this one", "BaAg₅ ends, before relaxing and in one cell of its face, in Ag, Ag₂ at 0.8 Å, Ag at 1.7 Å", "HfN ends, before relaxing and in one cell of its face, in HfN, HfN at 2.3 Å"], "other_endings": ["in the same DFT with BaAg₅ ending in BaAg, Ag at 1.7 Å, Ag₂ at 2.5 Å, which ranks 0.65 J/m² behind: contact potential −0.59 eV and work of separation 1.07 J/m², with a bare work function of 2.78 eV for BaAg₅ and Hf–Ag nearest across (its joined cell's furthest atom, of Ba, moved 0.30 Å)"], "bonding": "shortest distance across 2.43 Å (N–Ag, the film's atom first); contacts within 1.17 times their covalent radii and 0.7 Å of both atoms' shortest: N–Ag 2.5 per nm² at 2.43–2.45 Å, Hf–Ag 16.4 per nm² at 2.70–3.53 Å", "structure": {"cell_A": [[4.541, 0.0, 0.0], [0.0, 17.475, 0.0], [0.0, 0.0, 40.32]], "symbols": "Ba Ag Ag Ag Ag Ag Ba Ag Ag Ag Ag Ag Ba Ag Ag Ag Ag Ag Ba Ag Ag Ag Ag Ag Ba Ag Ag Ag Ag Ag Ba Ag Ag Ag Ag Ag Ba Ag Ag Ag Ag Ag Ba Ag Ag Ag Ag Ag Ba Ag Ag Ag Ag Ag Hf N Hf N Hf N Hf N Hf N Hf N Hf N Hf N Hf N Hf N Hf N Hf N Hf N Hf N Hf N Hf N Hf N Hf N Hf N Hf N Hf N Hf N Hf N Hf N Hf N Hf N Hf N Hf N Hf N Hf N Hf N Hf N Hf N Hf N Hf N Hf N Hf N Hf N Hf N Hf N Hf N Hf N Hf N Hf N Hf N Hf N Hf N Hf N", "substrate_atoms": 54, "positions_from_the_learned_potential_A": [[0.0, 2.91, 6.65], [2.27, 17.47, 6.81], [4.54, 0.0, 8.47], [2.27, 1.48, 9.24], [2.27, 4.35, 9.24], [4.54, 2.91, 10.05], [0.0, 0.0, 11.76], [2.27, 2.91, 11.76], [0.0, 2.91, 13.44], [2.27, 4.37, 14.28], [2.27, 1.46, 14.28], [0.0, 5.82, 15.12], [0.0, 2.86, 16.8], [2.27, 0.08, 16.88], [4.54, 0.14, 18.92], [2.27, 1.51, 19.66], [2.27, 4.39, 19.17], [4.54, 3.15, 19.91], [0.0, 8.74, 6.65], [2.27, 5.82, 6.81], [4.54, 5.83, 8.47], [2.27, 7.3, 9.24], [2.27, 10.17, 9.24], [4.54, 8.74, 10.05], [0.0, 5.82, 11.76], [2.27, 8.74, 11.76], [0.0, 8.74, 13.44], [2.27, 10.19, 14.28], [2.27, 7.28, 14.28], [0.0, 11.65, 15.12], [0.0, 8.8, 16.8], [2.27, 5.81, 16.74], [4.54, 5.81, 18.6], [2.27, 7.23, 19.14], [2.27, 10.1, 19.67], [4.54, 8.45, 19.9], [0.0, 14.56, 6.65], [2.27, 11.65, 6.81], [4.54, 11.65, 8.47], [2.27, 13.13, 9.24], [2.27, 16.0, 9.24], [4.54, 14.56, 10.05], [0.0, 11.65, 11.76], [2.27, 14.56, 11.76], [0.0, 14.56, 13.44], [2.27, 16.02, 14.28], [2.27, 13.11, 14.28], [0.0, 17.47, 15.12], [0.01, 14.55, 16.61], [2.27, 11.58, 16.9], [4.54, 11.52, 19.02], [2.27, 13.09, 19.24], [2.27, 16.05, 19.22], [4.54, 14.59, 19.56], [4.53, 7.94, 33.46], [2.26, 7.94, 33.67], [2.26, 7.94, 31.29], [4.53, 7.94, 31.3], [4.53, 7.94, 29.03], [2.26, 7.94, 29.03], [2.26, 7.93, 26.74], [4.53, 7.93, 26.79], [4.52, 7.93, 24.5], [2.25, 7.94, 24.37], [2.26, 7.96, 22.06], [4.53, 7.93, 22.31], [4.53, 12.31, 33.46], [2.26, 12.31, 33.67], [2.26, 12.31, 31.29], [4.53, 12.31, 31.3], [4.53, 12.31, 29.03], [2.26, 12.31, 29.03], [2.25, 12.3, 26.75], [4.52, 12.3, 26.81], [4.52, 12.3, 24.55], [2.25, 12.3, 24.41], [2.25, 12.33, 22.14], [4.52, 12.31, 22.32], [2.26, 10.13, 33.46], [4.53, 10.12, 33.67], [4.53, 10.12, 31.29], [2.26, 10.12, 31.3], [2.26, 10.12, 29.03], [4.53, 10.12, 29.03], [4.52, 10.12, 26.74], [2.25, 10.12, 26.8], [2.25, 10.12, 24.53], [4.52, 10.11, 24.4], [4.52, 10.17, 22.15], [2.25, 10.15, 22.31], [4.53, 16.68, 33.46], [2.26, 16.68, 33.67], [2.26, 16.68, 31.29], [4.53, 16.68, 31.3], [4.53, 16.68, 29.03], [2.26, 16.68, 29.03], [2.26, 16.68, 26.75], [4.53, 16.68, 26.81], [4.52, 16.69, 24.54], [2.25, 16.68, 24.41], [2.25, 16.65, 22.15], [4.52, 16.67, 22.31], [2.26, 14.49, 33.46], [4.53, 14.49, 33.67], [4.53, 14.49, 31.29], [2.26, 14.49, 31.3], [2.26, 14.49, 29.03], [4.53, 14.49, 29.03], [4.52, 14.49, 26.76], [2.25, 14.49, 26.82], [2.25, 14.49, 24.56], [4.52, 14.49, 24.46], [4.52, 14.49, 22.29], [2.25, 14.49, 22.37], [4.53, 3.57, 33.46], [2.26, 3.57, 33.67], [2.26, 3.57, 31.29], [4.53, 3.57, 31.3], [4.53, 3.57, 29.03], [2.26, 3.57, 29.03], [2.26, 3.58, 26.74], [4.53, 3.57, 26.79], [4.52, 3.58, 24.51], [2.25, 3.57, 24.37], [2.26, 3.55, 22.06], [4.52, 3.58, 22.32], [2.26, 1.39, 33.46], [4.53, 1.39, 33.67], [4.53, 1.39, 31.29], [2.26, 1.39, 31.3], [2.26, 1.39, 29.03], [4.53, 1.39, 29.03], [4.53, 1.39, 26.74], [2.26, 1.39, 26.8], [2.25, 1.39, 24.53], [4.52, 1.39, 24.39], [4.52, 1.34, 22.13], [2.26, 1.36, 22.31], [2.26, 5.76, 33.46], [4.53, 5.76, 33.67], [4.53, 5.75, 31.29], [2.26, 5.76, 31.3], [2.26, 5.76, 29.03], [4.53, 5.76, 29.03], [4.53, 5.75, 26.74], [2.26, 5.75, 26.78], [2.26, 5.75, 24.47], [4.53, 5.75, 24.34], [4.53, 5.75, 21.98], [2.26, 5.76, 22.23]], "relaxed_positions_A": [[0.0, 2.91, 6.65], [2.27, 17.47, 6.81], [4.54, 0.0, 8.47], [2.27, 1.48, 9.24], [2.27, 4.35, 9.24], [4.54, 2.91, 10.05], [0.0, 0.0, 11.76], [2.27, 2.91, 11.76], [0.0, 2.91, 13.44], [2.27, 4.37, 14.28], [2.27, 1.46, 14.28], [0.0, 5.82, 15.12], [-0.0, 2.87, 16.84], [2.27, 0.04, 16.86], [4.53, 0.13, 18.87], [2.26, 1.51, 19.62], [2.26, 4.39, 19.19], [4.53, 3.14, 19.95], [0.0, 8.74, 6.65], [2.27, 5.82, 6.81], [4.54, 5.83, 8.47], [2.27, 7.3, 9.24], [2.27, 10.17, 9.24], [4.54, 8.74, 10.05], [0.0, 5.82, 11.76], [2.27, 8.74, 11.76], [0.0, 8.74, 13.44], [2.27, 10.19, 14.28], [2.27, 7.28, 14.28], [0.0, 11.65, 15.12], [-0.0, 8.79, 16.84], [2.27, 5.81, 16.74], [4.53, 5.8, 18.69], [2.26, 7.24, 19.17], [2.26, 10.1, 19.63], [4.53, 8.45, 19.94], [0.0, 14.56, 6.65], [2.27, 11.65, 6.81], [4.54, 11.65, 8.47], [2.27, 13.13, 9.24], [2.27, 16.0, 9.24], [4.54, 14.56, 10.05], [0.0, 11.65, 11.76], [2.27, 14.56, 11.76], [0.0, 14.56, 13.44], [2.27, 16.02, 14.28], [2.27, 13.11, 14.28], [0.0, 17.47, 15.12], [0.0, 14.55, 16.65], [2.27, 11.61, 16.88], [4.53, 11.52, 18.95], [2.26, 13.07, 19.27], [2.26, 16.07, 19.24], [4.54, 14.59, 19.6], [4.53, 7.95, 33.48], [2.26, 7.95, 33.7], [2.26, 7.95, 31.31], [4.53, 7.95, 31.33], [4.53, 7.95, 29.05], [2.26, 7.95, 29.05], [2.26, 7.94, 26.74], [4.53, 7.94, 26.83], [4.53, 7.93, 24.53], [2.26, 7.94, 24.37], [2.26, 7.96, 22.12], [4.53, 7.94, 22.34], [4.53, 12.32, 33.48], [2.26, 12.32, 33.7], [2.26, 12.32, 31.31], [4.53, 12.32, 31.33], [4.53, 12.32, 29.05], [2.26, 12.32, 29.05], [2.26, 12.31, 26.76], [4.53, 12.31, 26.86], [4.53, 12.3, 24.59], [2.26, 12.31, 24.4], [2.26, 12.33, 22.18], [4.53, 12.31, 22.33], [2.26, 10.13, 33.48], [4.53, 10.13, 33.7], [4.53, 10.13, 31.31], [2.26, 10.13, 31.33], [2.26, 10.13, 29.05], [4.53, 10.13, 29.05], [4.53, 10.12, 26.75], [2.26, 10.12, 26.84], [2.26, 10.12, 24.56], [4.53, 10.12, 24.41], [4.53, 10.17, 22.2], [2.26, 10.15, 22.34], [4.53, 16.69, 33.48], [2.26, 16.69, 33.7], [2.26, 16.68, 31.31], [4.53, 16.68, 31.33], [4.53, 16.69, 29.05], [2.26, 16.69, 29.05], [2.26, 16.69, 26.76], [4.53, 16.68, 26.86], [4.53, 16.69, 24.58], [2.26, 16.68, 24.39], [2.26, 16.66, 22.17], [4.53, 16.68, 22.32], [2.26, 14.5, 33.48], [4.53, 14.5, 33.7], [4.53, 14.5, 31.31], [2.26, 14.5, 31.33], [2.26, 14.5, 29.05], [4.53, 14.5, 29.05], [4.53, 14.5, 26.75], [2.26, 14.5, 26.86], [2.26, 14.5, 24.59], [4.53, 14.5, 24.46], [4.53, 14.49, 22.3], [2.26, 14.49, 22.38], [4.53, 3.58, 33.48], [2.26, 3.58, 33.7], [2.26, 3.58, 31.31], [4.53, 3.58, 31.33], [4.53, 3.58, 29.05], [2.26, 3.58, 29.05], [2.26, 3.58, 26.74], [4.53, 3.58, 26.83], [4.53, 3.59, 24.53], [2.26, 3.58, 24.37], [2.26, 3.56, 22.12], [4.53, 3.58, 22.35], [2.26, 1.4, 33.48], [4.53, 1.39, 33.7], [4.53, 1.39, 31.31], [2.26, 1.39, 31.33], [2.26, 1.39, 29.05], [4.53, 1.39, 29.05], [4.53, 1.4, 26.75], [2.26, 1.4, 26.84], [2.26, 1.39, 24.56], [4.53, 1.39, 24.4], [4.53, 1.35, 22.19], [2.26, 1.36, 22.33], [2.26, 5.76, 33.48], [4.53, 5.76, 33.7], [4.53, 5.76, 31.31], [2.26, 5.76, 31.33], [2.26, 5.76, 29.05], [4.53, 5.76, 29.05], [4.53, 5.76, 26.75], [2.26, 5.76, 26.82], [2.26, 5.76, 24.51], [4.53, 5.76, 24.34], [4.53, 5.76, 22.02], [2.26, 5.76, 22.23]], "largest_force_eV_per_A": 0.024}, "run_times": ["structure search with the learned potential PET-MAD and D3 (150 atoms): 150 s on 16 vCPUs (Intel Xeon).", "r²SCAN+rVV10 relaxation of a slab in our DFT code (150 atoms): 4,309 s on 16 vCPUs (AMD EPYC).", "r²SCAN+rVV10 single point of a slab in our DFT code, 5 runs (54 to 150 atoms): 58 to 536 s each on 16 vCPUs (AMD EPYC, Intel Xeon).", "r²SCAN+rVV10 relaxation of a slab in our DFT code, 4 runs (54 to 150 atoms): 104 to 667 s each on 16 vCPUs (AMD EPYC)."]}